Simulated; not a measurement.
{"formula": "GdAg3Br6", "space_group": "C2", "property": "magnetic ordering temperature, exchange couplings and magnons", "method": {"name": "r²SCAN+rVV10 fit to collinear orders' energies, with a classical Monte Carlo", "program": "The DFT code and UppASD 6.0.2", "known_error": "Our tests had too few crystals with such spins to give its error."}, "notes": ["These values belong to the calculated collinear order, which may well not be the real one, and another order would have others.", "The couplings are from the energies of collinear orders, with the relaxed crystal held. 16 runs were made, in cells of up to 40 atoms. The k-meshes have 12 to 24 points.", "The model leaves out anisotropy, which can hold a collinear order against a small gain.", "The Curie–Weiss temperature is much rougher than an ordering temperature, and can have the wrong sign where couplings compete.", "A coupling's neighbours are the number of such pairs that an atom of its first site has, on average.", "With the same couplings, quantum spins S would have mean-field and Curie–Weiss temperatures (S + 1)/S times as large as these classical ones.", "The model leaves out the spins' dipolar energy, which matters where they order at a few kelvin.", "The remaining notes are on the crystal's structure and ground state.", "The gap of a halide in r²SCAN+rVV10 is typically 25 to 35% too narrow, by our tests.", "r²SCAN+rVV10 can choose the wrong magnetic order, or give one to a crystal that really has none."], "caution": "Some of these results are doubtful; see the notes after them.", "values": {"curie_temperature_K": null, "mean_field_temperature_K": null, "curie_weiss_temperature_K": -0.13, "model_keeps_the_order": false, "magnon_bandwidth_meV": null, "mean_spins_with_what_they_induce_μB": {"Gd": 7.0}, "chief_couplings": [{"pair": "Gd–Gd", "distance_Å": 6.99, "neighbours": 6, "J_meV": 0.0}, {"pair": "Gd–Gd", "distance_Å": 7.02, "neighbours": 2, "J_meV": 0.0}, {"pair": "Gd–Gd", "distance_Å": 8.08, "neighbours": 2, "J_meV": -0.02}, {"pair": "Gd–Gd", "distance_Å": 9.02, "neighbours": 4, "J_meV": 0.01}]}, "structure": {"cell": {"a": 7.015, "b": 12.089, "c": 6.99, "beta": 109.52}, "sites": [["Ag", "2a", 0, 0, 0], ["Ag", "2a", 0, 0.3425, 0], ["Ag", "2b", 0, 0.834, 0.5], ["Gd", "2a", 0, 0.6718, 0], ["Br", "4c", 0.248, 0.8361, 0.2562], ["Br", "4c", 0.248, 0.172, 0.2442], ["Br", "4c", 0.2482, 0.5079, 0.2527]], "relaxed_in": "r²SCAN+rVV10", "starting_structure": "a calculated one, made by putting other elements into a structure from the Materials Project or the Crystallography Open Database and relaxing it with the learned potential PET-OMat"}, "ground_state": {"method": "r²SCAN+rVV10", "program": "dft", "energy_above_hull_meV_per_atom": 24, "magnetic_order": "ferromagnetic", "kind_of_order_is_decided_in_this_method": false}, "notes_on_the_results": {"notes": ["They are fitted to E = −Σ J e·e over pairs of unit vectors, so a positive J favours parallel spins. There are 5 couplings, out to 9.0 Å, which take in those of longer bonds. The fit misses the energies by 0.00 meV per spin, where those energies span 0.06 meV per spin. One of the orders lies 0.06 meV per spin below the calculated order.", "All of one atom's couplings add up to: Gd −0.03 meV.", "Cooled in UppASD, the model ends in another collinear order, 0.06 meV per spin below this order. In that state the Gd–Gd pairs at 6.99 Å that are parallel in this order have a mean cosine of −1.00, and the Gd–Gd pairs at 8.08 Å that are parallel in this order have a mean cosine of −1.00.", "In a classical Monte Carlo (UppASD) the cooled state orders at 0.23 K, against 0.30 K in mean field. Since that state isn't the collinear order that was calculated, neither of its temperatures is given as a value. The order's stiffness depends on distant couplings, which stand in for all longer ones, so the Monte Carlo's figure is rough.", "The remaining notes are on the crystal's structure and ground state.", "The magnetic order is undecided, since the lowest states are too close to rank with confidence."]}, "run_times": {"this_property": ["r²SCAN+rVV10 single point, 16 runs (spin-polarised): from 7 s to 51 s (both of those: 20 atoms, 24 k-points) on 16 vCPUs, summing to 5.7 min.", "UppASD, classical Heisenberg Monte Carlo temperature scan with the model's ground state (1 spin and 7 couplings per cell, supercells of some thousands of spins): 20 s on 16 vCPUs (Intel Xeon).", "Together these used 97 vCPU-minutes."]}}